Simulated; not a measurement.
{"formula": "Rb2NaPuBr6", "space_group": "P2_1/c", "property": "magnetic ground state among collinear orders", "method": {"name": "r²SCAN+U (U = 1 eV on Pu)", "program": "dft", "known_error": "Our tests don't give its error for the magnetic order of a compound of Np or Pu, and it can choose the wrong order, or give one to a crystal that really has none."}, "notes": ["The moments are spins alone, and a site's is that within a sphere whose radius is about 0.4 of its atom's shortest bond.", "The values with spin–orbit coupling rest on a further run, with no atom moved and the spins started along c. All the others leave it out. A small change in an actinide's spin doesn't show that the coupling matters little.", "The moments on plutonium are the spins alone, without the orbital moment, which opposes the spin and is usually as large or larger. The real moments on plutonium, and their order, may be quite different, or they may vanish. With five 5f electrons plutonium's real moment is about 1 μB at most, and with six it is zero, so a larger spin here doesn't mean a larger real moment.", "With spin–orbit coupling a gap in r²SCAN+U is usually too narrow, so it needn't be nearer the real one than the gap without."], "caution": "Some of these results are doubtful; see the notes after them.", "structure": {"cell": {"a": 7.772, "b": 8.193, "c": 13.663, "beta": 124.3}, "sites": [["Rb", "4e", 0.2267, 0.0709, 0.7498], ["Na", "2a", 0, 0, 0], ["Pu", "2d", 0.5, 0, 0.5], ["Br", "4e", 0.1545, 0.1949, 0.4551], ["Br", "4e", 0.2655, 0.7051, 0.4568], ["Br", "4e", 0.3371, 0.0177, 0.2511]], "relaxed_in": "r²SCAN+U (U = 1 eV on Pu)", "starting_structure": "a calculated one from the Alexandria database"}, "values": {"magnetic_order": "ferromagnetic", "kind_of_order_is_decided_in_this_method": false, "net_moment_μB_per_formula_unit": 5.0, "magnetisation_T": 0.16, "site_moments_μB": {"Pu": 4.81}, "with_spin_orbit": {"sizes_of_spin_moments_μB": {"Pu": 4.65}, "net_spin_moment_μB_per_formula_unit": 4.86}, "without_it_on_the_same_k_points": {"sizes_of_spin_moments_μB": {"Pu": 4.81}, "net_spin_moment_μB_per_formula_unit": 5.0}, "list_of_orders": [{"order": "parallel spins", "energy_meV_per_magnetic_atom": 0}, {"order": "spins opposed in all of the Pu–Pu pairs at 7.77 Å and none at 7.97 Å", "energy_meV_per_magnetic_atom": 0.0}, {"order": "spins opposed in none of the Pu–Pu pairs at 7.77 Å and half at 7.97 Å", "energy_meV_per_magnetic_atom": 0.1}, {"order": "spins opposed in none of the Pu–Pu pairs at 7.77 Å and all at 7.97 Å", "energy_meV_per_magnetic_atom": 0.1}]}, "ground_state": {"method": "r²SCAN+U", "program": "dft", "energy_above_hull_meV_per_atom": 10}, "notes_on_the_results": {"notes": ["By their coarse meshes of k-points, the list's energies can be several meV off.", "The magnetic order is undecided, since the lowest states are too close to rank with confidence. One of them has opposed spins and no net moment, and the values are for another. The spins lie 7.8 Å or more apart and hardly couple, so they would be paramagnetic at all but the lowest temperatures.", "This is the lowest state found from six collinear starts. The list's distances and energies, per Pu, are from rougher runs with fewer k-points, on the structure relaxed from parallel spins. The list leaves out further states, from +0.1 up.", "The electrons with a U may settle in several states, and this is the lowest that a search found in this cell."]}}